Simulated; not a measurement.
{"formula": "GdAlO3", "space_group": "Pnma", "property": "the elastic constants, and the bulk, shear and Young's moduli", "method": {"name": "small strains, starting from the crystal as relaxed in vdW-DF3-opt2", "program": "VASP 6.6.1", "run_in": "vdW-DF3-opt2", "as_run": ["VASP strained the relaxed crystal, in vdW-DF3-opt2."], "in_general": "The cell is strained slightly along each independent direction, its atoms are relaxed, and the elastic constants are read from the stresses, in the ground state's own method and magnetic order. The moduli are Hill's means for a dense polycrystal at 0 K. They say how a perfect crystal gives at first, and nothing of when it yields or breaks. Our DFT code, VASP or ABINIT gives the forces and stresses, and our own scripts fit the constants to them. Outside our DFT code they also relax the atoms, and they correct VASP's stress for its cutoff."}, "notes": ["VASP strained the relaxed crystal, in vdW-DF3-opt2."], "values": {"bulk_modulus_in_GPa": 194, "shear_modulus_in_GPa": 115, "Young's_modulus_in_GPa": 289}, "structure": {"cell": {"a": 5.324, "b": 7.458, "c": 5.254}, "sites": [["Gd", "4c", 0.0416, 0.25, 0.4906], ["Al", "4a", 0, 0, 0], ["O", "4c", 0.484, 0.25, 0.5761], ["O", "8d", 0.2131, 0.5404, 0.7133]], "relaxed_in": "vdW-DF3-opt2", "starting_structure": "a measured one from the Crystallography Open Database"}, "notes_on_the_results": {"notes": ["Elastic constants in GPa (atoms relaxed under strains of about 1%, x along a and y in the plane of a and b): C₁₁ = 289, C₁₂ = 120, C₁₃ = 120, C₂₂ = 332, C₂₃ = 145, C₃₃ = 370, C₄₄ = 137, C₅₅ = 97.9, C₆₆ = 150.", "A polycrystal, by Hill's mean: bulk modulus 194 GPa, shear modulus 115 GPa, Young's modulus 289 GPa, Poisson's ratio 0.25."]}, "run_times": {"this_calculation": ["The learned potential PET-OMat, finite-difference Hessian to precondition DFT's relaxation, 7 runs (20 atoms): 10 to 12 s each on 4 vCPUs (AMD EPYC), summing to 80 s.", "VASP, vdW-DF3-opt2 relaxation in a fixed cell for the elastic constants, 7 runs (20 atoms, 96 k-points, spin-polarised): from 5.4 min to 50 min (both of those: 2 steps) on 32 vCPUs (AMD EPYC), summing to 93 min.", "Together these used 50 vCPU-hours."]}}